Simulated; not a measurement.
{"formula": "InVO4", "space_group": "C2/m", "property": "band gap", "method": {"name": "HSE06, without phonons or spin–orbit coupling, but for the values that name the coupling", "program": "dft", "known_error": "In our tests on 35 oxides of early transition metals to which it gave over 4 eV, HSE06's gap was always wider than the measured one, mostly an edge of absorption, by 1.0 eV on average."}, "notes": ["HSE06's band edges were sought on its k-mesh, at points where the ground state's bands lie at or near their edges, and where its own levels pointed to a narrower gap. So a place that symmetry doesn't fix is usually taken from those bands, and is only rough.", "Coordinates of k are in the reciprocal axes of the conventional cell.", "The remaining notes are on the crystal's structure and ground state.", "A real form can lie above another if it is made at high pressure or temperature. DFT can also misrank two forms, as r²SCAN puts rutile above anatase, and hcp Co above bcc."], "structure": {"cell": {"a": 10.306, "b": 9.429, "c": 7.058, "beta": 104.82}, "sites": [["In", "4g", 0, 0.1875, 0], ["In", "4i", 0.2112, 0, 0.3684], ["V", "4h", 0, 0.252, 0.5], ["V", "4i", 0.2732, 0, 0.905], ["O", "4i", 0.1412, 0, 0.0388], ["O", "4i", 0.2066, 0, 0.6622], ["O", "8j", 0.0479, 0.1553, 0.313], ["O", "8j", 0.1324, 0.3498, 0.6078], ["O", "8j", 0.1402, 0.3512, 0.027]], "relaxed_in": "r²SCAN", "starting_structure": "a calculated one from the Materials Project"}, "values": {"band_gap_eV": 4.53, "gap_type": "indirect", "valence_top_at": "zone-boundary point k = (1, 0, −0.5)", "conduction_bottom_at": "Γ", "least_direct_gap_eV": 4.66, "least_direct_gap_at": "near k = (0.89, 0, −0.61)", "band_gap_with_spin_orbit_eV": 4.53}, "ground_state": {"method": "r²SCAN", "program": "dft", "energy_above_hull_meV_per_atom": 24, "band_gap_eV": 3.35, "magnetic_order": "none"}, "notes_on_the_results": {"notes": ["Spin–orbit coupling doesn't change the gap in r²SCAN on this structure, and so is taken not to change HSE06's.", "The remaining notes are on the crystal's structure and ground state.", "The crystal lies 24 meV per atom above another structure of this formula, a measured one (COD 2106117) in space group Cmcm."]}, "run_times": {"this_property": ["HSE06 single point with band energies (24 atoms, 18 k-points, bands at 3 k-points): 55 s on 16 vCPUs (AMD EPYC).", "r²SCAN+SOC single point with band energies (24 atoms, 36 k-points, with a search for the band edges): 7.5 min on 16 vCPUs (AMD EPYC).", "Together these used 2.2 vCPU-hours.", "Of these, the runs added for a study of the band edges with spin–orbit coupling used 2.0 vCPU-hours."]}}